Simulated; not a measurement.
{"formula": "SrSO3", "space_group": "P2_1/m", "property": "relaxed structure and formation energy", "method": {"name": "r²SCAN", "program": "dft", "known_error": "On oxides and halides in our tests, it missed measured formation enthalpies by 0.07 eV per atom and volumes by 1% on average. Its competing phases and elements may have used any of our builds. Put on one zero, their energies agreed within 0.13 meV per atom in nine of ten, but about one magnetic run in fifty ended in another state."}, "notes": ["A learned potential took the relaxation's first steps, and DFT finished it. No distortion of lower symmetry was looked for, except any that an order of spins or orbitals brings, so the crystal may be unstable against one.", "The hull is built from a list of measured and predicted phases of these elements, in the same method. Most of those were relaxed by a learned potential and then loosely by DFT, which in a few left the potential's cell as it was.", "A label such as O1 counts that element's sites, in the structure's order.", "The formation energy is relative to fcc Sr (ferromagnetic in r²SCAN, unlike the real metal; the moments lower that metal by about 8 meV per Sr atom), orthorhombic S₈ and O₂ molecules.", "The gap in r²SCAN is typically 20 to 30% too narrow, by our tests."], "values": {"formation_energy_eV_per_atom": -2.357, "energy_above_hull_meV_per_atom": 71, "cohesive_energy_eV_per_atom": 5.01, "band_gap_eV": 4.93, "gap_is_direct": true, "least_direct_gap_eV": 4.93, "density_g_per_cm3": 3.94, "volume_Å3_per_atom": 14.14, "magnetic_order": "none", "dimensions_of_bonding": 3, "is_polar": false, "nearest_neighbours_Å": {"S–O": 1.53, "Sr–O": 2.62}, "neighbours": {"Sr": "9 O at 2.62 to 2.84 Å and 4 S (2 at 3.34 and 2 at 3.39 Å) [3 more S at 3.62 to 3.68 Å]", "S": "3 O (2 at 1.53 and 1 at 1.54 Å) and 4 Sr (2 at 3.34 and 2 at 3.39 Å)", "O1": "1 S at 1.54 Å and 3 Sr (1 at 2.62 and 2 at 2.84 Å)", "O2": "1 S at 1.53 Å and 3 Sr (1 at 2.63, 1 at 2.68 and 1 at 2.69 Å)"}, "lowest_mixture_of_other_formulas": [{"formula": "SrSO4", "space_group": "P2_1/c", "share_of_atoms": 0.9, "formation_energy_eV_per_atom": -2.424, "structure_is_by_analogy": true}, {"formula": "SrS", "space_group": "Fm-3m", "share_of_atoms": 0.1, "formation_energy_eV_per_atom": -2.464, "structure_is_from": "the Materials Project"}], "energy_above_that_mixture_meV_per_atom": 71}, "measured": ["Measured on SrSO3 (orthorhombic): density 3.9 g/cm³.", "Measured on SrSO3 (phase not stated): formation enthalpy -1177 kJ/mol (298 K).", "Measured on SrSO3 (phase not stated): formation enthalpy -2.44 eV/atom (298 K)."], "structure": {"cell": {"a": 4.435, "b": 5.273, "c": 6.285, "beta": 105.89}, "sites": [["Sr", "2e", 0.1583, 0.25, 0.2776], ["S", "2e", 0.4237, 0.25, 0.8285], ["O", "2e", 0.7826, 0.25, 0.8745], ["O", "4f", 0.3164, 0.0212, 0.6758]], "relaxed_in": "r²SCAN", "before_relaxation": {"source": "a calculated one from the Open Quantum Materials Database", "space_group": "P2_1/m", "cell": {"a": 4.421, "b": 5.26, "c": 6.237, "beta": 105.69}, "sites": [["Sr", "2e", 0.1601, 0.25, 0.2772], ["S", "2e", 0.421, 0.25, 0.8299], ["O", "2e", 0.7832, 0.25, 0.8753], ["O", "4f", 0.3126, 0.0198, 0.675]]}}, "notes_on_the_results": {"notes": ["Through its 9 O, Sr shares edges with 8 Sr and 3 S, and corners with 2 Sr and 3 S. Through its 3 O, S shares edges with 3 Sr, and corners with 3 Sr.", "The SrSO₄ in the mixture lies 2 meV per atom below a measured form, which is in space group Pnma (COD 9004483).", "Another structure of this formula, one built by analogy with a form of SrSeO₃, in space group Pnma, is level with the crystal, and has nearly the same volume.", "The relaxed crystal is itself among the listed phases, one built by analogy with a form of SrSeO₃.", "No moments survive from a start with parallel spins.", "The band gap is direct, at a point near k = (0.5, 0.33, −0.5). The valence bands are as high at a point near k = (0.5, 0.23, −0.5), to within 0.01 eV. Here k is in the reciprocal axes of the conventional cell."]}, "run_times": {"relaxation_and_ground_state": ["The learned potential PET-MAD, first guess at the structure, which DFT may not use (10 atoms): 18 s on 4 vCPUs (AMD EPYC).", "r²SCAN single point, 2 runs (10 atoms): 14 s (270 k-points) and 15 s (60 k-points, spin-polarised) on 4 vCPUs (AMD EPYC).", "r²SCAN relaxation (10 atoms, 60 k-points, 7 steps): 13 s on 4 vCPUs (AMD EPYC).", "r²SCAN single point with band energies, 2 runs (10 atoms, 60 k-points): 8 s (bands at 11 k-points) and 17 s (bands at 146 k-points) on 4 vCPUs (AMD EPYC).", "Together these used 5.7 vCPU-minutes."]}}